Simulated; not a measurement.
{"formula": "Y6ZnGe2S14", "space_group": "P3", "property": "band gap under pressure", "method": {"name": "r²SCAN, from cells of slightly less and more volume with the shape and atoms relaxed, at 0 K", "program": "dft", "known_error": "In our tests of r²SCAN on nine mostly stiff crystals without moments, the gap's dE/d ln V was on average 1.0 eV from the measured one and its dE/dP 7 meV per GPa, though a soft crystal's error per GPa can be many times that."}, "notes": ["The remaining notes are on the crystal's structure and ground state.", "The gap in r²SCAN is typically 20 to 30% too narrow, by our tests."], "values": {"gap_slope_with_pressure_meV_per_GPa": 42.0, "gap_slope_with_log_volume_eV": -2.58, "least_direct_gap_slope_with_log_volume_eV": -2.57, "hydrostatic_bulk_modulus_GPa": 61.5}, "structure": {"cell": {"a": 9.746, "c": 5.917}, "sites": [["Y", "3d", 0.1428, 0.3592, 0], ["Y", "3d", 0.3591, 0.2178, 0.5086], ["Zn", "1a", 0, 0, 0.2921], ["Ge", "1b", "1/3", "2/3", 0.4222], ["Ge", "1c", "2/3", "1/3", 0.9335], ["S", "1b", "1/3", "2/3", 0.7943], ["S", "1c", "2/3", "1/3", 0.3043], ["S", "3d", 0.1015, 0.251, 0.5592], ["S", "3d", 0.0963, 0.5727, 0.2647], ["S", "3d", 0.2483, 0.1457, 0.0785], ["S", "3d", 0.5227, 0.0965, 0.7744]], "relaxed_in": "r²SCAN", "starting_structure": "a calculated one from the Materials Project"}, "ground_state": {"method": "r²SCAN", "program": "dft", "energy_above_hull_meV_per_atom": 11, "band_gap_eV": 2.43, "magnetic_order": "none"}, "notes_on_the_results": {"notes": ["With 2% less and more volume (steps of 0.02 in ln V), and the shape and atoms relaxed, the pressure changes by +1.27 and −1.19 GPa, which is a bulk modulus of 61.5 GPa. Each 1% of volume changes a by 0.13% and c by 0.73%.", "The r²SCAN gap changes by +52 meV when squeezed and by −51 meV when stretched, so dE/d ln V is −2.58 eV and dE/dP is 42.0 meV per GPa.", "The gap stays direct, so the least direct gap has nearly the same slope."]}, "run_times": {"this_property": ["r²SCAN relaxation in a fixed cell, 7 runs (23 atoms, 112 k-points): from 16 s (1 step) to 44 s (6 steps) on 16 vCPUs (AMD EPYC), summing to 3.5 min.", "r²SCAN single point with band energies, 3 runs (23 atoms, 24 k-points): from 13 s (bands at 31 k-points) to 15 s (bands at 30 k-points) on 16 vCPUs (AMD EPYC), summing to 42 s.", "Together these used 67 vCPU-minutes."]}}